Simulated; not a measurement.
{"formula": "Hf2MoO6", "space_group": "P-1", "property": "effective masses", "method": {"name": "r²SCAN+U without spin–orbit coupling or phonons, as the bare bands' conductivity masses, averaged over each edge's carriers at 300 K", "program": "The DFT code and BoltzTraP2 26.3.1", "known_error": "We have no test on magnets, whose masses depend strongly on the functional and the U."}, "notes": ["A carrier's mass is the harmonic mean over directions.", "The distance to the next band is the least at one k-point, among the states within 0.1 eV of the edge.", "A density-of-states mass is that of one band with both spins which would hold as many carriers.", "The moments are held in their order, which a real crystal may have lost at 300 K. Another order, even of nearly the same energy, can halve or double a heavy mass.", "These masses can depend strongly on the U, and with the same U two codes differed by a quarter in one of our tests. Real carriers in such a crystal may hop as small polarons, which are left out.", "Coordinates of k are in the reciprocal axes of the conventional cell.", "The remaining notes are on the crystal's structure and ground state.", "The gap in r²SCAN+U may be too narrow, but a U on Mo or W can also open a gap in a crystal that is really a metal.", "r²SCAN+U can choose the wrong magnetic order, or give one to a crystal that really has none."], "caution": "The crystal's structure or ground state is in some doubt; see the notes after the results.", "structure": {"cell": {"a": 3.314, "b": 4.043, "c": 7.915, "alpha": 75.58, "beta": 78.78, "gamma": 89.8}, "sites": [["Hf", "2i", 0.3222, 0.328, 0.3442], ["Mo", "1a", 0, 0, 0], ["O", "2i", 0.1175, 0.7941, 0.7888], ["O", "2i", 0.266, 0.7556, 0.4641], ["O", "2i", 0.4236, 0.7302, 0.1182]], "relaxed_in": "r²SCAN+U (U = 2.7 eV on Mo)", "starting_structure": "a calculated one from the Alexandria database"}, "values": {"electron_mass_mₑ": 2.6, "electron_masses_by_direction_mₑ": {"at 39° from c": 1.6, "at 45° from the normal to the bc plane": 2.4, "at 21° from the normal to the ac plane": 7.9}, "electron_density_of_states_mass_mₑ": 2.9, "effective_density_of_conduction_states_at_300_K_per_cm3": 1.2e+20, "conduction_bottom_at": "near k = (0.22, 0.15, −0.18)", "distance_to_the_next_conduction_band_of_its_spin_eV": 1.61, "distance_to_the_conduction_bottom_of_the_other_spin_eV": 0.76, "hole_mass_mₑ": 2.1, "hole_masses_by_direction_mₑ": {"at 19° from a": 1.3, "at 17° from the normal to the ab plane": 1.9, "at 12° from the normal to the ac plane": 6.4}, "hole_density_of_states_mass_mₑ": 2.3, "effective_density_of_valence_states_at_300_K_per_cm3": 8.9e+19, "valence_top_at": "near k = (0.25, 0.06, −0.05)", "distance_to_the_next_valence_band_of_its_spin_eV": 0.41, "distance_to_the_valence_top_of_the_other_spin_eV": 1.42}, "ground_state": {"method": "r²SCAN+U", "program": "dft", "energy_above_hull_meV_per_atom": 76, "magnetic_order": "ferromagnetic", "kind_of_order_is_decided_in_this_method": false}, "notes_on_the_results": {"notes": ["The remaining notes are on the crystal's structure and ground state.", "The magnetic order is undecided, since the lowest states are too close to rank with confidence.", "The gap depends on the order: in r²SCAN+U and on the same k-points, another state, with opposed spins and no net moment, has a gap that is 0.16 eV wider.", "A U works against bonds between atoms of Mo or W, and favours moments in their place: in our tests with r²SCAN, it removed the pairs of MoO₂'s measured structure, and took the real La₂Mo₂O₇ from 9 to 67 meV per atom above the hull. Here such atoms have moments and lie near enough to bond, so those moments, the structure and any gap may be false, and the crystal may seem more stable than it is."]}, "run_times": {"this_property": ["r²SCAN+U single point with band energies, 6 runs (9 atoms, 384 k-points, spin-polarised): from 14 s (bands at 2 k-points) to 24 s (bands at 274 k-points) on 16 vCPUs (AMD EPYC), summing to 2.1 min.", "BoltzTraP2, band interpolation and Boltzmann transport (9 atoms, 3 bands, 787 irreducible k-points): 25 s on 4 vCPUs (AMD EPYC).", "Together these used 35 vCPU-minutes."]}}